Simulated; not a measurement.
{"formula": "TiCo3H", "space_group": "Pm-3m", "property": "relaxed structure and formation energy", "method": {"name": "r²SCAN", "program": "dft", "known_error": "On magnetic metals in our tests, it missed measured formation enthalpies by 0.08 eV per atom and volumes by 2% on average. Its competing phases and elements may have used any of our builds. Put on one zero, their energies agreed within 0.13 meV per atom in nine of ten, but about one magnetic run in fifty ended in another state."}, "notes": ["A learned potential took the relaxation's first steps, and DFT finished it. No distortion of lower symmetry was looked for, except any that an order of spins or orbitals brings, so the crystal may be unstable against one.", "The hull is built from a list of measured and predicted phases of these elements, in the same method. Most of those were relaxed by a learned potential and then loosely by DFT, which in a few left the potential's cell as it was.", "In our tests the cohesive energies of 22 transition metals missed by 0.4 eV per atom on average, and a compound carries its elements' errors in proportion.", "The states at the Fermi level are averaged over about 0.1 eV.", "The formation energy leaves out zero-point energy, which matters with so much hydrogen.", "Our list of phases has no other structure of this formula, so none was compared.", "r²SCAN can give a metal moments that are too large, or that the real one lacks, and can choose the wrong order.", "r²SCAN puts the magnetic metals Cr, Fe and Co too low in energy beside many of their compounds, so this crystal's energy above the hull may be too high."], "values": {"formation_energy_eV_per_atom": -0.152, "energy_above_hull_meV_per_atom": 93, "cohesive_energy_eV_per_atom": 4.39, "band_gap_eV": 0.0, "states_at_fermi_level_per_eV_per_atom": 0.48, "unenhanced_sommerfeld_coefficient_mJ_per_K2_per_mol_of_atoms": 1.13, "density_g_per_cm3": 7.95, "volume_Å3_per_atom": 9.43, "magnetic_order": "ferrimagnetic", "kind_of_order_is_decided_in_this_method": true, "net_moment_μB_per_formula_unit": 1.83, "dimensions_of_bonding": 3, "is_polar": false, "nearest_neighbours_Å": {"Co–H": 1.81, "Ti–Co": 2.55}, "neighbours": {"Ti": "12 Co at 2.55 Å [cuboctahedron]", "Co": "2 H at 1.81 Å (180° apart), 4 Ti at 2.55 Å and 8 Co at 2.55 Å", "H": "6 Co at 1.81 Å [HCo₆ octahedron]"}, "shortest_distances_of_other_pairs_Å": {"Ti–Ti": 3.61}, "lowest_mixture_of_other_formulas": [{"formula": "Co", "share_of_atoms": 0.5}, {"formula": "TiH2", "space_group": "I4/mmm", "share_of_atoms": 0.3, "formation_energy_eV_per_atom": -0.544, "structure_is_from": "the Materials Project"}, {"formula": "TiCo", "space_group": "Pm-3m", "share_of_atoms": 0.2, "formation_energy_eV_per_atom": -0.408, "structure_is_from": "the Materials Project"}], "energy_above_that_mixture_meV_per_atom": 93}, "structure": {"cell": {"a": 3.613}, "sites": [["Ti", "1a", 0, 0, 0], ["Co", "3c", 0, 0.5, 0.5], ["H", "1b", 0.5, 0.5, 0.5]], "relaxed_in": "r²SCAN", "before_relaxation": {"source": "a calculated one from the Open Quantum Materials Database", "space_group": "Pm-3m", "cell": {"a": 3.604}, "sites": [["Ti", "1a", 0, 0, 0], ["Co", "3c", 0, 0.5, 0.5], ["H", "1b", 0.5, 0.5, 0.5]]}}, "notes_on_the_results": {"notes": ["The formation energy is relative to ω-Ti (lower in r²SCAN than its usual form), ferromagnetic fcc Co (lower in r²SCAN than its usual form) and H₂ molecules.", "The relaxed crystal is itself among the listed phases, one from OQMD."]}, "run_times": {"relaxation_and_ground_state": ["The learned potential PET-OMat, first guess at the structure, which DFT may not use (5 atoms): 9 s on 4 vCPUs (Intel Xeon).", "r²SCAN single point (5 atoms, 256 k-points, spin-polarised): 7 s on 4 vCPUs (Intel Xeon).", "r²SCAN relaxation (5 atoms, 864 k-points, spin-polarised, 5 steps): 17 s on 4 vCPUs (Intel Xeon).", "r²SCAN relaxation (10 atoms, 384 k-points, spin-polarised, 7 steps): 21 s on 16 vCPUs (Intel Xeon).", "r²SCAN single point, 12 runs: from 5 s (5 atoms, 686 k-points, light settings) to 63 s (10 atoms, 968 k-points, spin-polarised) on 4 vCPUs (Intel Xeon), summing to 3.6 min.", "r²SCAN single point with band energies (5 atoms, 2,048 k-points, bands at 176 k-points, spin-polarised): 22 s on 4 vCPUs (Intel Xeon).", "Together these used 24 vCPU-minutes."]}}